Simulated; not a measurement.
{"formula": "V3O5", "space_group": "P-1", "property": "vacancy", "of": {"defect": "V vacancy", "charge": 0}, "method": {"name": "r²SCAN+U (U = 1 eV on V) supercell, relaxed in a fixed cell", "program": "dft"}, "notes": ["Only the neutral defect was calculated, though in a crystal with a gap a charged one may cost less.", "An element's sites are numbered in the order in which the structure lists them.", "The remaining notes are on the crystal's structure and ground state.", "In our tests on oxides, the gap in r²SCAN with a U missed measured ones by 0.5 eV on average, and was about as often too wide as too narrow.", "r²SCAN+U can choose the wrong magnetic order, or give one to a crystal that really has none.", "With a U, an order of the d orbitals can distort a crystal far more than it really does."], "values": {"formation_energy_with_its_atom_put_in_its_element_eV": null, "element_as": null, "change_of_net_moment_muB": null}, "structure": {"cell": {"a": 5.086, "b": 5.62, "c": 6.948, "alpha": 108.93, "beta": 90.8, "gamma": 116.69}, "sites": [["V", "1a", 0, 0, 0], ["V", "1b", 0, 0, 0.5], ["V", "2i", 0.3618, 0.733, 0.2758], ["V", "2i", 0.3721, 0.738, 0.7769], ["O", "2i", 0.0502, 0.3957, 0.1647], ["O", "2i", 0.1926, 0.9921, 0.2485], ["O", "2i", 0.2673, 0.8333, 0.5516], ["O", "2i", 0.3471, 0.3728, 0.6613], ["O", "2i", 0.4168, 0.1532, 0.939]], "relaxed_in": "r²SCAN+U (U = 1 eV on V)", "starting_structure": "a calculated one from the Materials Project"}, "ground_state": {"method": "r²SCAN+U", "program": "dft", "energy_above_hull_meV_per_atom": 0, "magnetic_order": "ferromagnetic"}, "notes_on_the_results": {"notes": ["Its energy isn't settled. It changes how the orbitals are filled over 5.1 Å away, so the supercell has left the crystal's state. In a supercell of 96 atoms that repeats every 10.2 Å, the calculation gave 4.22 eV for the vacancy on V3, against V's fitted energy. The cell's net moment changed by −5.00 μB. A lone vacancy's energy in this crystal may be very different, so nothing here counts as a value. A learned potential (PET-OMat) gave DFT its first guess. Three further starting structures for DFT, on one of the sites, had a new bond or two between the vacancy's anions. Those gave no clearly lower form.", "The remaining notes are on the crystal's structure and ground state.", "The crystal's relaxation began in space group C2/c with 16 atoms in the primitive cell, and didn't keep that symmetry.", "The gap depends on the magnetic order: on the k-points of the final runs in r²SCAN+U, an order with opposed spins at +9.7 meV per V has a gap about 0.3 eV wider than the given order's."]}, "run_times": {"this_property": ["The learned potential PET-OMat, relaxations of a supercell with a vacancy (95 atoms, 4 defect positions): 3.4 min on 16 vCPUs (AMD EPYC).", "r²SCAN+U relaxation in a fixed cell, 24 runs (12 k-points, spin-polarised): from 3.0 min (95 atoms, 7 steps) to 28 min (95 atoms, 48 steps) on 16 vCPUs, summing to 4.9 h.", "r²SCAN+U single point, 4 runs (spin-polarised): from 18 s (32 atoms, 36 k-points) to 6.1 min (95 atoms, 48 k-points) on 16 vCPUs, summing to 13 min.", "Together these used 83 vCPU-hours.", "Its runs, timed or not, include those on the perfect crystal, but not any shared ones behind its element's energy."]}}